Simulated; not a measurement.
{"formula": "Hf2Au3", "space_group": "P4/nmm", "property": "optical response and colour of a metal", "method": {"name": "r²SCAN", "program": "dft", "known_error": "In our tests on 21 metals, its reflectance near 633 nm missed the measured one by 4 percentage points in the median, but by 19 to 28 in copper, TiN and AuAl₂, and in an earlier test by 38 in VN."}, "notes": ["The spectrum is that of independent particles, without local fields or spin–orbit coupling. The free electrons' damping isn't calculated, but taken as 0.1 eV. The transitions between bands are smeared by 0.1 eV, and their lifetimes, which would smooth peaks and dips, are left out.", "A reflectance is a flat surface's at normal incidence, and the colour is that of its mirror reflection in daylight. They and ε are means over polarisations. The film is free-standing and has that mean ε, and the sunlight is AM1.5G. The sphere is far smaller than the wavelength, and a value for a range is a mean over photon energy. The dip is the lowest clear local minimum from 390 to 750 nm, and its place is only rough.", "r²SCAN puts the filled d bands of Au too high, so any transitions from them begin too low, in a true metal by some tenths of an eV.", "The lowest plasmon is taken as the first energy at which ε₁ rises through zero with an ε₂ under 2, or under 5 if that zero is sharp. The strongest peak of energy loss can lie far higher. Over 8 eV ε₁ often grazes zero, so the plasmon can be many eV wide, and another zero could have counted. Its energy hasn't been tested against measurement."], "structure": {"origin_choice": 2, "cell": {"a": 3.525, "c": 15.067}, "sites": [["Hf", "2c", 0.25, 0.25, 0.0615], ["Hf", "2c", 0.25, 0.25, 0.647], ["Au", "2c", 0.25, 0.25, 0.2588], ["Au", "2c", 0.25, 0.25, 0.4521], ["Au", "2c", 0.25, 0.25, 0.8433]], "relaxed_in": "r²SCAN", "starting_structure": "a guess, made by putting other elements into a structure that a learned potential had relaxed, and scaling its cell"}, "values": {"unscreened_plasma_energy_of_free_electrons_eV": 3.24, "least_unscreened_plasma_energy_over_polarisations_eV": 1.25, "polarisation_of_plasmon_and_onset": "across c", "lowest_plasmon_eV": 11.33, "interband_onset_eV": null, "reflectance_percent": {"450 nm": 50, "550 nm": 47, "633 nm": 46, "650 nm": 47}, "permittivity_at_633_nm": {"ε1": 8.1, "ε2": 17}, "dip_in_reflectance": {"wavelength_nm": 620, "reflectance_percent": 46}, "interband_ε2": {"0.5 eV": 33, "0.75 eV": 34, "1 eV": 20, "1.25 eV": 18, "1.5 eV": 21, "2 eV": 17, "3 eV": 16, "5 eV": 11}, "colour_CIELAB": {"L*": 75, "a*": -2, "b*": -3, "C*": 3}, "sunlight_absorbed_by_an_opaque_piece_percent": 49, "daylight_through_a_10_nm_film_percent": 23, "width_of_hyperbolic_range_eV": 0.0, "absorption_of_a_small_sphere_in_water_um2_per_um3": {"400 to 700 nm": 11, "700 to 1350 nm": 5.2}, "mean_interband_ε2_from_800_to_2500_nm": 25}, "ground_state": {"method": "r²SCAN", "program": "dft", "energy_above_hull_meV_per_atom": 0, "magnetic_order": "none"}, "notes_on_the_results": {"notes": ["The free electrons' plasma energy is 3.24 eV (3.9 across c and 1.3 along c). The plasmon is given for light polarised across c, where the crystal conducts best. That polarisation's ε₁ first rises through zero at 1.02 eV, but with an ε₂ of 20 that is too damped to count as a plasmon. The lowest zero that is sharp, or has little loss, is the plasmon at 11.33 eV.", "Up to 8 eV, the mean ε₂ of the transitions between bands has local peaks of 22 at 2.5 eV and 12 at 5.6 eV. For light polarised across c, the ε₂ of the transitions between bands is already over 1 at 0.3 eV, the lowest energy that is looked at, so no onset is given. A clear window, in which it stays under 1 just above the plasmon, is looked for only where the plasmon lies under 5 eV.", "At 633 nm, depending on the polarisation, it reflects 45% across c and 48% along c, a contrast of 3 points.", "Between 0.5 and 5 eV, a small sphere of it in water absorbs with its most prominent peak at 3.92 eV, where its cross-section for each volume is 38 μm² per μm³ and ε is −0.46 + 7.7i for the polarisation that absorbs most. The sphere's plasmon needs ε₁ near −3.5 and a small ε₂.", "From 3.11 eV to 3.94 eV, ε₁ is negative for one polarisation and positive for another, and that is the widest of several such stretches. But to count as hyperbolic it has to be larger in size than ε₂ in both, and no such range is 0.05 eV wide. Within that stretch it comes nearest at 3.72 eV, where ε is 1.5 + 12i across c and −2.3 + 12i along c."]}, "run_times": {"this_property": ["r²SCAN single point with independent-particle optics (10 atoms, 288 k-points, 185 bands, k·p interpolation between the k-points): 1.9 min on 4 vCPUs (Intel Xeon)."]}}